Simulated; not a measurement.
{"formula": "Li3Ag5F8", "space_group": "R-3m", "property": "band gap", "method": {"name": "HSE06, without phonons or spin–orbit coupling, but for the values that name the coupling", "program": "dft", "known_error": "In our tests on 80 compounds of Cu or Ag, HSE06 missed the measured gap by 0.35 eV on average, and was usually too narrow."}, "notes": ["The change that spin–orbit coupling makes to the gap is from HSE06 made self-consistent with it."], "structure": {"cell": {"a": 6.324, "c": 17.01}, "sites": [["Li", "9d", 0.5, 0, 0.5], ["Ag", "3a", 0, 0, 0], ["Ag", "3b", 0, 0, 0.5], ["Ag", "9e", 0.5, 0, 0], ["F", "6c", 0, 0, 0.2414], ["F", "18h", 0.1459, 0.8541, 0.1025]], "relaxed_in": "r²SCAN", "starting_structure": "a calculated one from the Alexandria database"}, "values": {"band_gap_eV": 1.39, "gap_type": "direct", "valence_top_at": "Γ", "conduction_bottom_at": "Γ", "least_direct_gap_eV": 1.39, "band_gap_with_spin_orbit_eV": 1.34, "least_direct_gap_with_spin_orbit_eV": 1.34}, "ground_state": {"method": "r²SCAN", "program": "dft", "energy_above_hull_meV_per_atom": 71, "band_gap_eV": 0.12, "magnetic_order": "none"}, "run_times": {"this_property": ["HSE06 single point with band energies (16 atoms, 108 k-points, bands at 2 k-points): 45 s on 16 vCPUs (Intel Xeon).", "r²SCAN+SOC single point with band energies (16 atoms, 4×4×4 k-mesh, with a search for the band edges over many further k-points): 5 s on 16 vCPUs (AMD EPYC).", "HSE06+SOC single point (16 atoms, 108 k-points): 4.5 min on 16 vCPUs (Intel Xeon).", "Together these used 85 vCPU-minutes."]}}